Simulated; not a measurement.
{"step": "IrCl(CO)3* → IrCl(CO)2* + CO*", "covered_by": "I*, 12 in the cell, or 7.6 a nm²", "face": "IrSi(011)", "about": "Part of a network of reactions for the thermal atomic layer deposition of IrSi on itself. The slab was cut from the crystal at rev-vdW-DF2's lattice (a = 5.556, b = 3.295, c = 6.265 Å), and is 7.4 Å thick, with its lowest 50% of atoms held and Si outermost. In rev-vdW-DF2 it had the lowest surface energy, by only 1 to 3%, of 38 endings of 9 low-index faces that aren't polar, each in its smallest cell, at chemical potentials midway between those of the film's equilibria with its two neighbouring solids. In rev-vdW-DF2's tests of this slab with Cl, CO and an adatom, a finer k-mesh than the energies' moved an energy of adsorption by up to 0.03 eV (1.6%), and more held layers by 0.07 eV (4.1%), where the percentages are of those energies' mean size.", "method": "Plane-wave PAW DFT in our DFT code. rev-vdW-DF2 made the structures and vibrations, from starts that learned potentials proposed, and r²SCAN+rVV10, optB88-vdW and RPBE are single points on those structures. optB88-vdW is close kin to rev-vdW-DF2, so their agreement shows little. RPBE has no dispersion, so it binds large fragments too weakly, to the slab and to each other. A star marks what is adsorbed. Energies are electronic, with no zero-point energy unless they say so. PET-MAD ran with D3 dispersion. The slab is Ir48Si48, with its lowest 48 atoms held, in a cell of 1.57 nm² by 27.5 Å, with a dipole correction. Its k-mesh is 2×2 shifted for structures and 2×2 shifted for energies, which are extrapolated from a Gaussian smearing of 0.2 eV. Each energy had a search for lower electronic states. rev-vdW-DF2's also tested for a magnet, and the other methods have spin only where it found one. In a bond or a structure the slab's atoms are marked (s) and the layer's (l), and z is from the slab's highest atom under the layer alone. Atoms count as bonded within 1.22 times the sum of their covalent radii plus 0.1 Å, and hollows of different stacking aren't told apart. Wavenumbers are with the slab held still, so by the reduced mass the stretch of a bond to one of its atoms is too low, by up to about half where that atom is much the lighter. The layer is held still too, so the stretch of a heavy atom's bond to one of its light atoms can be several times too low. The layer's copies are spectators, and whatever the equation names is added to them. Every structure has that same count, which stay whole on the slab but are arranged anew, and its energy is taken against the layer alone, as its own search arranged it, which needn't be the lowest way. What is added can squeeze the spectators into the rest of a small cell, which can cost more than on a wide face at this coverage. Only a metal atom that is added, bare or in a complex, may bond to spectators, and not if one of its ligands is their like. Any other bond to one counts as another species, and so as another step. Whether such a layer would form, or last at a process's temperature, isn't tested here. Each reactant and product is at its lowest found, in a cell of its own with the whole layer. But IrCl(CO)3* was sought by landing the free molecule, so a lower form may lie behind a barrier. A path may pass through such a form, and the values still count from the given one.", "the_layer_alone_in_rev-vdW-DF2": {"copies_by_their_bonds": {"I to 2 Ir and 1 Si": 8, "I to 1 Si": 4}}, "search": "The learned potential PET-MAD began 18 scans and 40 guesses with the bonds half made, tried tops in 64 further arrangements of the spectators, and refined the lowest. DFT tried 3 of its lowest paths, and a lower one may exist. Moves between sites, of the spectators too, are taken to be faster than the step.", "known_errors": ["Against 15 barriers of small molecules on Ru, Rh, Ir and NiAl, derived from measurements (three are those of functionals that match molecular beams, one of them RPBE), the mean absolute error was 0.41 eV (46% of the mean size) in rev-vdW-DF2, 0.50 (55%) in r²SCAN+rVV10, 0.35 (39%) in optB88-vdW and 0.16 (18%) in RPBE. On average rev-vdW-DF2 put the 7 from the gas 0.56 eV (77%) too low, the 5 splittings on the surface 0.29 eV (31%) too low and the 3 recombinations 0.28 eV (22%) too high. In rev-vdW-DF2, 29 differences between them of over 0.2 eV (0.87 on average) were 58% off, and 86% had the right sign. So rev-vdW-DF2 missed our pass mark (0.2 eV and 25%, with differences under 50% off and 85% right in sign). RPBE met it. Trends between faces are barely tested. No measured case had a halogen, a precursor or a large ligand, or was on Mo or a silicide.", "In all 26 whole reactions that were checked against tabulated enthalpies (of metal halides, carbonyls and RuO₄), all four methods put the way from the gaseous precursor to the film too far uphill, by a mean 1.6 to 1.9 eV a molecule (47% to 57% of the mean size). Their spread doesn't show this error, and how it's shared among the steps is unknown.", "That check is of clean faces. Among spectators only two values were checked, water's binding among O on Ru and CO's barrier to burning among O on Rh (with 0.44 of a layer, against the measured 0.5), and the mean absolute error was 0.18 eV (20% of the mean size) in rev-vdW-DF2, 0.33 (37%) in r²SCAN+rVV10, 0.18 (21%) in optB88-vdW and 0.27 (30%) in RPBE. These are too few for a pass.", "A lower arrangement may exist. A fragment that is no step's reactant has seldom had such a start.", "Of 161 random states and tops on covered faces, a search twice as long from another seed found one lower by over 0.1 eV for 29 (18%), by 1.12 eV at most, and only a higher one for 25. It found one for 1 of the 2 that had none.", "In 14 random cases with no spin in the narrower cells, VASP's r²SCAN+rVV10 gave the saddles' heights over their two ends within 0.008 eV of this program's on average (1.0% of their mean size), and 0.04 eV at worst."], "outcome": "In DFT a rough band between a minimum of the reactants and one of the products showed no saddle above both, so the top is the highest minimum on it.", "top_above_the_reactants_eV": {"covered": {"rev-vdW-DF2": 0.71, "r²SCAN+rVV10": 0.77, "optB88-vdW": 0.7, "RPBE": 0.7, "range": "0.07 eV, 10% of their mean size (0.07 eV without RPBE)"}, "clean": {"rev-vdW-DF2": 0.05, "r²SCAN+rVV10": 0.02, "optB88-vdW": 0.06, "RPBE": 0.01}}, "top_above_the_free_molecule_eV": {"covered": {"rev-vdW-DF2": 0.12, "r²SCAN+rVV10": 0.06, "optB88-vdW": -0.05, "RPBE": 1.01, "range": "1.06 eV, 342% of their mean size (0.17 eV without RPBE)", "signs": "differ"}, "clean": {"rev-vdW-DF2": -2.91, "r²SCAN+rVV10": -3.42, "optB88-vdW": -2.82, "RPBE": -1.56}}, "rise_of_the_top_from_the_clean_face_eV": {"rev-vdW-DF2": 3.04, "r²SCAN+rVV10": 3.48, "optB88-vdW": 2.77, "RPBE": 2.57, "range": "0.91 eV, 31% of their mean size (0.71 eV without RPBE)", "signs": "agree"}, "rates": {"about": "By transition-state theory, at kT/h over the highest in free energy of the top and the two sides, with no tunnelling, diffusion or count of equivalent paths. Where two fragments meet, a constant is per site, and is to be multiplied by both coverages. The adsorbate's atoms vibrate harmonically on a rigid slab, with imaginary modes and those under 50 cm⁻¹ raised to that, which understates the entropy of what is loosely bound. They leave out the layer's own vibrations and the entropy of its arrangements. The products apart have no energy here, so no rise to them is counted.", "°C": [200, 300, 400], "forward": {"rev-vdW-DF2_zero_point_change_to_the_top_eV": -0.06, "rev-vdW-DF2_prefactor_over_the_top_at_300_°C_per_s": "6.1e+14", "log10_rate_constant_per_s": {"rev-vdW-DF2": [7.7, 9.1, 10.1], "r²SCAN+rVV10": [7.0, 8.5, 9.6], "optB88-vdW": [7.8, 9.1, 10.1], "RPBE": [7.7, 9.1, 10.1], "range": [0.8, 0.6, 0.5], "range_without_RPBE": [0.8, 0.6, 0.5]}}, "from_the_gas": {"about": "Of an ideal gas that is trapped at every collision, and then either leaves or takes this step, on 15 sites a nm². It assumes a free way to where the path begins, which may be a ready hole in the layer, so the real chance may be orders of magnitude lower.", "collisions_per_site_and_s_at_10_Pa": [4600.0, 4200.0, 3800.0], "log10_chance_per_collision_if_the_way_in_is_free": {"rev-vdW-DF2": [-3.9, -3.4, -3.1], "r²SCAN+rVV10": [-3.3, -2.9, -2.6], "optB88-vdW": [-2.1, -1.9, -1.8], "RPBE": [-13.3, -11.2, -9.7], "range": [11.2, 9.3, 7.9], "range_without_RPBE": [1.8, 1.5, 1.3]}}}, "in_rev-vdW-DF2": {"apart": {"IrCl(CO)3*": "it lies clear of the slab"}, "along_the_path": {"before": {"eV_against_the_top_on_the_structures_mesh": -0.68, "parting_Ir1–C2_Å": 1.93, "bonded": "it lies clear of the slab"}, "top": {"eV_against_the_top_on_the_structures_mesh": 0.0, "parting_Ir1–C2_Å": 3.19, "bonded": "it lies clear of the slab; Ir to a spectator's I (×2)"}, "after": {"eV_against_the_top_on_the_structures_mesh": 0.0, "parting_Ir1–C2_Å": 3.19, "bonded": "it lies clear of the slab; Ir to a spectator's I (×2)"}}, "at_the_top": {"bonds_to_the_slab_Å": "none, and the nearest contact is 4.32 Å", "own_bonds_Å": {"C2–O3": 1.14, "Ir1–C4": 1.85, "C4–O5": 1.16, "Ir1–C6": 1.85, "C6–O7": 1.15, "Ir1–Cl8": 2.35}, "bader_charge_e": -0.22, "bader_charges_e": {"Ir1": 0.56, "C2": 1.11, "O3": -1.14, "C4": 0.95, "O5": -1.11, "C6": 1.02, "O7": -1.08, "Cl8": -0.52}, "work_function_eV": {"the_layer_alone": 4.92, "with_it": 5.22}, "wavenumbers_cm-1": "11 21 24 35 40 47 54 61 71 78 101 105 122 127 319 463 472 507 518 538 595 1985 2053 2106", "to_the_nearest_spectators_Å": ["Ir1–I(l) 2.77", "Ir1–I(l) 3.15", "C4–I(l) 3.44"], "structure_Å": "Ir1 0.00 0.00 4.20; C2 1.68 -1.38 6.53; O3 1.95 -0.71 7.40; C4 -1.37 -1.21 4.49; O5 -2.20 -1.97 4.77; C6 -0.85 1.29 5.21; O7 -1.39 2.10 5.84; Cl8 1.86 1.43 4.09; I(l) 1.29 -1.97 2.74; I(l) -1.01 1.11 1.43; I(l) -2.30 -2.28 1.35"}}, "notes": ["IrCl(CO)3* is bound differently on the clean face (Ir to 2 Ir and 1 Si; C to 1 Ir; Cl to 1 Si), so the two faces' values are of unlike states.", "The two faces' tops are bound in unlike ways, so their difference includes a change of path.", "In RPBE the reactant lies above the free molecule at this structure, so barriers and rates from that state mean little there."], "doubts": ["Some of these results are doubtful; see the notes after them."], "notes_on_the_results": {"doubts": ["In rev-vdW-DF2 3 of 5 starts of IrCl(CO)3* on the clean face didn't stay as they were. The lowest of those became IrCl(CO)2* + CO*, 0.33 eV below the given state, which may be short-lived.", "On PET-MAD 38 of 112 starts of IrCl(CO)3* on the clean face broke up, so it may split as it lands. Its state is only the lowest that stayed whole.", "Another path has a saddle in rev-vdW-DF2, at +1.01 eV from this top."]}, "run_times": ["a search for a fragment's layers with the learned potential PET-MAD (116 atoms): 2,342 s on 16 vCPUs (AMD EPYC).", "anneals by molecular dynamics, and relaxations with a learned potential, and not DFT (108 atoms): 146 s on one shared H100.", "relaxations with a learned potential, and not DFT (108 atoms): 1 s on one shared H100.", "rev-vdW-DF2 relaxation of a slab in our DFT code, 2 runs (108 atoms): 189 to 190 s each on 16 vCPUs (AMD EPYC).", "rev-vdW-DF2 single point on a slab in our DFT code, with a search for lower electronic states, 4 runs (108 to 116 atoms): 98 to 498 s each on 16 vCPUs (AMD EPYC, Intel Xeon).", "a search for a fragment's poses with the learned potential PET-MAD (104 atoms): 1,069 s on 16 vCPUs (AMD EPYC).", "a search for a step's saddles with the learned potential PET-MAD, 2 runs (104 to 116 atoms): 1,167 to 2,600 s each on 16 vCPUs (AMD EPYC, Intel Xeon).", "a search for a fragment's poses among spectators with the learned potential PET-MAD (116 atoms): 1,539 s on 16 vCPUs (Intel Xeon).", "rev-vdW-DF2 search for a saddle and its ends in our DFT code, with the learned potential PET-MAD choosing the steps (116 atoms): 2,742 s on 16 vCPUs (AMD EPYC).", "r²SCAN+rVV10 single point on a slab in our DFT code, with a search for lower electronic states, 2 runs (108 to 116 atoms): 398 to 543 s each on 16 vCPUs (Intel Xeon).", "optB88-vdW single point on a slab in our DFT code, with a search for lower electronic states, 2 runs (108 to 116 atoms): 51 to 152 s each on 16 vCPUs (AMD EPYC, Intel Xeon).", "RPBE single point on a slab in our DFT code, with a search for lower electronic states, 2 runs (108 to 116 atoms): 41 to 45 s each on 16 vCPUs (AMD EPYC, Intel Xeon).", "rev-vdW-DF2 force constants of an adsorbate by finite differences in our DFT code, 2 runs (116 atoms): 552 to 1,008 s each on 16 vCPUs (AMD EPYC, Intel Xeon)."]}